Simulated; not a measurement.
{"formula": "Hf2MoGa5", "space_group": "I4/mmm", "property": "plasma frequency and Fermi velocity", "method": {"name": "r²SCAN", "program": "The DFT code and BoltzTraP2 26.3.1", "known_error": "In our tests on 28 metals, its plasma frequencies missed the measured ones by 13% in the median and were mostly too high, most of all in the magnets Fe and FeSn, at 1.7 and 2.6 times the measured."}, "notes": ["BoltzTraP2 interpolated the bands from 936 irreducible k-points. The sums over the Fermi surface are at 300 K, without spin–orbit coupling. The plasma frequency is Drude's, unscreened. All electrons are taken to have one mean free path λ, which isn't calculated. Correlations that make electrons heavier are left out."], "structure": {"cell": {"a": 5.718, "c": 8.106}, "sites": [["Hf", "4c", 0, 0.5, 0], ["Mo", "2a", 0, 0, 0], ["Ga", "2b", 0, 0, 0.5], ["Ga", "8f", 0.25, 0.25, 0.25]], "relaxed_in": "r²SCAN", "starting_structure": "a calculated one from the Alexandria database"}, "values": {"plasma_frequency_eV": 5.09, "rms_fermi_velocity_1e5_m_per_s": 6.0, "resistivity_times_mean_free_path_1e-16_ohm_m2": 12.4, "lowest_plasma_frequency_eV": 4.14, "highest_plasma_frequency_eV": 5.5, "resistivity_times_mean_free_path_along_best_axis_1e-16_ohm_m2": 10.8, "resistivity_times_mean_free_path_along_worst_axis_1e-16_ohm_m2": 17.6}, "ground_state": {"method": "r²SCAN", "program": "dft", "energy_above_hull_meV_per_atom": 92, "magnetic_order": "none"}, "notes_on_the_results": {"notes": ["The plasma frequency is 5.50 eV in the ab plane and 4.14 along c, with a root mean square of 5.09. On their own k-mesh, these sums have 0.46 states per eV and atom at the Fermi level.", "The resistivity times λ is 10.8 × 10⁻¹⁶ Ω m² in the ab plane and 17.6 along c, with a harmonic mean of 12.4."]}, "run_times": {"this_property": ["r²SCAN single point with band energies, 2 runs (8 atoms, 7×7×7 k-mesh): 13 s (bands at 59 k-points) and 16 s (bands at 153 k-points) on 4 vCPUs (AMD EPYC).", "r²SCAN single point with band energies, 5 runs (8 atoms, 7×7×7 k-mesh): from 9 s (bands at 320 k-points) to 15 s (bands at 936 k-points) on 16 vCPUs, summing to 56 s.", "BoltzTraP2, band interpolation and Boltzmann transport, 4 runs (8 atoms, 4 bands): from 8 s (59 irreducible k-points) to 19 s (936 irreducible k-points) on 4 vCPUs (Intel Xeon), summing to 51 s.", "Together these used 20 vCPU-minutes."]}}